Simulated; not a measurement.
{"formula": "Sc5NpN6", "space_group": "C2/m", "property": "plasma frequency and Fermi velocity", "method": {"name": "r²SCAN", "program": "The DFT code and BoltzTraP2 26.3.1", "known_error": "In our tests on 28 metals, its plasma frequencies missed the measured ones by 13% in the median and were mostly too high, most of all in the magnets Fe and FeSn, at 1.7 and 2.6 times the measured."}, "notes": ["BoltzTraP2 interpolated the bands from 1586 irreducible k-points. The sums over the Fermi surface are at 300 K, without spin–orbit coupling. The plasma frequency is Drude's, unscreened. All electrons are taken to have one mean free path λ, which isn't calculated. Correlations that make electrons heavier are left out.", "In reality an actinide's 5f bands are much changed by spin–orbit coupling and by correlation, which are left out, so these figures are only a rough guide wherever those bands reach the Fermi level.", "These are the figures of the magnetic order that is given, and can change much with that order.", "The remaining notes are on the crystal's structure and ground state.", "A partly filled 5f shell has several states in r²SCAN, and a calculation can end in one that is up to 0.1 eV per atom above the lowest, with another gap and another ranking of the magnetic orders. In our tests, r²SCAN's volumes for metals with moments on uranium, plutonium or americium ran from 6% too small to 15% too large.", "The ground state's moments on neptunium are the spins alone, without the orbital moments that spin–orbit coupling brings. The real moments on neptunium, and their order, may be quite different, and in many such metals they vanish.", "DFT can miss strong correlation in the 5f bands of neptunium, so the real states at the Fermi level may be quite different.", "r²SCAN can give a metal moments that are too large, or that the real one lacks, and can choose the wrong order."], "values": {"plasma_frequency_eV": 2.85, "rms_fermi_velocity_1e5_m_per_s": 4.6, "resistivity_times_mean_free_path_1e-16_ohm_m2": 28.6, "lowest_plasma_frequency_eV": 2.48, "highest_plasma_frequency_eV": 3.08, "resistivity_times_mean_free_path_along_best_axis_1e-16_ohm_m2": 24.6, "resistivity_times_mean_free_path_along_worst_axis_1e-16_ohm_m2": 36.7}, "structure": {"cell": {"a": 5.611, "b": 9.73, "c": 5.604, "beta": 109.37}, "sites": [["Sc", "2a", 0, 0, 0], ["Sc", "4g", 0, 0.3298, 0], ["Sc", "4h", 0, 0.1661, 0.5], ["Np", "2d", 0, 0.5, 0.5], ["N", "4i", 0.2456, 0, 0.7512], ["N", "8j", 0.2538, 0.3308, 0.7537]], "relaxed_in": "r²SCAN", "starting_structure": "a calculated one from the Alexandria database"}, "ground_state": {"method": "r²SCAN", "program": "dft", "energy_above_hull_meV_per_atom": 32, "magnetic_order": "antiferromagnetic"}, "notes_on_the_results": {"notes": ["The plasma frequency is 3.08 eV at 3° from a, 2.95 along b and 2.48 at 3° from the normal to the ab plane, with a root mean square of 2.85. On their own k-mesh, these sums have 0.18 states per eV and atom at the Fermi level.", "The resistivity times λ is 24.6 × 10⁻¹⁶ Ω m² at 3° from a, 27.0 along b and 36.7 at 3° from the normal to the ab plane, with a harmonic mean of 28.6."]}, "run_times": {"this_property": ["r²SCAN single point with band energies, 10 runs (24 atoms, 300 k-points, spin-polarised): from 62 s (bands at 93 k-points) to 7.2 min (bands at 528 k-points) on 16 vCPUs, summing to 43 min.", "BoltzTraP2, band interpolation and Boltzmann transport, 4 runs (24 atoms, 10 bands): from 3 s (93 irreducible k-points) to 11 s (1,586 irreducible k-points) on 4 vCPUs (AMD EPYC), summing to 22 s.", "Together these used 11 vCPU-hours."]}}